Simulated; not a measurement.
{"formula": "Y6PSe2S3", "space_group": "C2/m", "property": "Bader charges", "method": {"name": "r²SCAN, with Bader's analysis of the density", "program": "our DFT code", "known_error": "In our tests on over 100 crystals, our DFT code's and VASP's mean charges of an element differed by 0.01 e in the median, and by about 0.3 e at most, in perchlorates, where our DFT code's match a calculation with all the electrons."}, "notes": ["A Bader charge is not an oxidation state: in a salt it's usually smaller, and in an alloy it also counts how the atoms share the space.", "Our own script averages the atoms' charges, and gives any maximum of the density on a bond between two like atoms of a non-metal or metalloid to those atoms.", "Electrons between the atoms, as in an electride, count as an atom's unless the density has a maximum there."], "values": {"mean_charges_e": {"Y": 1.73, "P": -2.15, "Se": -1.55, "S": -1.72}, "mean_basin_volumes_Å3": {"Y": 15.5, "P": 30.4, "Se": 31.0, "S": 27.5}}, "structure": {"cell": {"a": 6.906, "b": 11.977, "c": 6.88, "beta": 109.51}, "sites": [["Y", "4i", 0.2291, 0, 0.7388], ["Y", "8j", 0.2444, 0.1583, 0.2598], ["P", "2a", 0, 0, 0], ["Se", "4g", 0, 0.3338, 0], ["S", "2d", 0, 0.5, 0.5], ["S", "4h", 0, 0.1721, 0.5]], "relaxed_in": "r²SCAN", "starting_structure": "a calculated one from the Alexandria database"}, "ground_state": {"method": "r²SCAN", "program": "our DFT code", "energy_above_hull_meV_per_atom": 11, "magnetic_order": "none"}, "run_times": {"this_property": ["Our DFT code, r²SCAN single point with Bader charges (12 atoms, 7×7×7 k-mesh): 16 s on 16 vCPUs (AMD EPYC)."]}}